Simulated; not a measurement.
{"formula": "C5H8O4", "space_group": "C2/c", "property": "effective masses", "method": {"name": "r²SCAN+rVV10 without spin–orbit coupling or phonons, as the bare bands' conductivity masses, averaged over each edge's carriers at 300 K", "program": "The DFT code and BoltzTraP2 26.3.1", "known_error": "We have no test on crystals of molecules or on bands as narrow as its electrons', whose masses depend strongly on the functional, and whose real carriers often hop as small polarons."}, "notes": ["A carrier's mass is the harmonic mean over directions.", "The distance to the next band is the least at one k-point, among the states within 0.1 eV of the edge.", "Coordinates of k are in the reciprocal axes of the conventional cell.", "The remaining notes are on the crystal's structure and ground state.", "In a crystal of molecules, the gap in r²SCAN+rVV10 was typically 35 to 45% narrower than by G₀W₀ in our tests."], "structure": {"cell": {"a": 12.894, "b": 4.631, "c": 9.33, "beta": 100.76}, "sites": [["C", "4e", 0, 0.1436, 0.25], ["C", "8f", 0.0801, 0.049, 0.6956], ["C", "8f", 0.1547, 0.0961, 0.1142], ["H", "8f", 0.0394, 0.2845, 0.3376], ["H", "8f", 0.0395, 0.2122, 0.6197], ["H", "8f", 0.1261, 0.1732, 0.7846], ["H", "8f", 0.2147, 0.4626, 0.953], ["O", "8f", 0.1352, 0.3251, 0.0475], ["O", "8f", 0.2414, 0.0537, 0.614]], "relaxed_in": "r²SCAN+rVV10", "starting_structure": "a measured one from the Crystallography Open Database"}, "values": {"electron_mass_mₑ": 6.5, "electron_masses_by_direction_mₑ": {"at 2° from a": 4.3, "along b": 5.3, "at 2° from the normal to the ab plane": 24}, "electron_density_of_states_mass_mₑ": 12, "effective_density_of_conduction_states_at_300_K_per_cm3": 1e+21, "conduction_bottom_at": "zone-boundary point k = (0.5, 0.5, 0)", "distance_to_the_next_conduction_band_eV": 0.04, "hole_mass_mₑ": 2.6, "hole_masses_by_direction_mₑ": {"along [10−1]": 1.0, "along b": 6.3, "at 19° from [101]": 42}, "hole_density_of_states_mass_mₑ": 7.8, "effective_density_of_valence_states_at_300_K_per_cm3": 5.5e+20, "valence_top_at": "near k = (0, 0.42, 0)", "distance_to_the_next_valence_band_eV": 0.06}, "ground_state": {"method": "r²SCAN+rVV10", "program": "dft", "energy_above_hull_meV_per_atom": 118, "magnetic_order": "none"}, "notes_on_the_results": {"notes": ["The remaining notes are on the crystal's structure and ground state.", "Its volume ends 12% smaller and its cell's c ends 7% shorter than in the measured structure from which it began. The calculation leaves out thermal and zero-point expansion."]}, "run_times": {"this_property": ["r²SCAN+rVV10 single point with band energies, 6 runs (34 atoms, 36 k-points): from 7 s (bands at 58 k-points) to 13 s (bands at 320 k-points) on 16 vCPUs (AMD EPYC), summing to 60 s.", "BoltzTraP2, band interpolation and Boltzmann transport (34 atoms, 7 bands, 769 irreducible k-points): 30 s on 4 vCPUs (AMD EPYC).", "Together these used 18 vCPU-minutes."]}}